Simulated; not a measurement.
{"formula": "FeV3O8", "space_group": "Cm", "property": "altermagnetism and spin splitting", "method": {"name": "r²SCAN+U (U = 2.5 eV on Fe and 1 eV on V)", "program": "dft", "known_error": "Its classing of a given order agreed with a second analysis for all 137 antiferromagnets in our tests, so it is as sure as the calculated order and structure."}, "notes": ["These values belong to the calculated collinear order, which may well not be the real one, and another order would have others.", "The remaining notes are on the crystal's structure and ground state.", "In our tests on oxides, the gap in r²SCAN with a U missed measured ones by 0.5 eV on average, and was about as often too wide as too narrow.", "r²SCAN+U can choose the wrong magnetic order, or give one to a crystal that really has none."], "caution": "The crystal's structure or ground state is in some doubt; see the notes after the results.", "structure": {"cell": {"a": 11.943, "b": 3.742, "c": 6.453, "beta": 106.49}, "sites": [["Fe", "2a", 0, 0, 0], ["V", "2a", 0.1088, 0, 0.5807], ["V", "2a", 0.303, 0, 0.0138], ["V", "2a", 0.4109, 0, 0.5895], ["O", "2a", 0.0773, 0, 0.3173], ["O", "2a", 0.1552, 0, 0.9489], ["O", "2a", 0.2607, 0, 0.6668], ["O", "2a", 0.3491, 0, 0.3227], ["O", "2a", 0.4611, 0, 0.9414], ["O", "2a", 0.5773, 0, 0.6117], ["O", "2a", 0.8397, 0, 0.0186], ["O", "2a", 0.9522, 0, 0.6481]], "relaxed_in": "r²SCAN+U (U = 2.5 eV on Fe and 1 eV on V)", "starting_structure": "a calculated one from the Alexandria database"}, "values": {"is_altermagnet": false, "largest_spin_moment_within_a_sphere_μB": 3.88}, "ground_state": {"method": "r²SCAN+U", "program": "dft", "energy_above_hull_meV_per_atom": 25, "magnetic_order": "antiferromagnetic"}, "notes_on_the_results": {"notes": ["In the calculated order, spins are opposed in half of the Fe–V2 pairs at 3.03 Å and in half of the Fe–V3 pairs at 3.17 Å. An element's sites are numbered as they come in the structure. The real crystal's pattern can be another.", "It isn't an altermagnet, since a translation takes one spin's atoms to the other's, which makes the two spins' bands the same at every k-point. None of the orders that were searched is one.", "The remaining notes are on the crystal's structure and ground state.", "Another structure of this formula, one from Alexandria in space group P-1, lies 6 meV per atom below the crystal.", "In its magnetic order, a distortion shifts atoms by up to 0.01 Å, which is averaged out in the structure that is given."]}}